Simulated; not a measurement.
{"formula": "Cu2MgSiS4", "space_group": "Pmn2_1", "property": "point defect", "of": {"defect": "Co on Mg's site"}, "method": {"name": "DD-RSH-CAM supercell at one k-point, with the atoms held where r²SCAN left them after a search in PBEsol, and corrected for its size", "program": "VASP 6.6.1, with our DFT code for the band gap and the permittivities, and pydefect 0.10.1 for the correction", "known_error": "Only four levels of V to Ni in semiconductors were checked, which were 0.5 eV from measured ones on average and up to 1.2."}, "notes": ["Charges from +3 to −3 were calculated, in a supercell of 64 atoms whose images lie 11.7 Å apart. There, at one mean-value k-point, away from Γ, VASP relaxed 36 defect structures with PBEsol, and then, with r²SCAN, the best at each charge that the defect held. A relaxation stops, often at its first step in the second functional, once it is predicted to gain under 4 meV more in the first or 8 meV in the second, and that gain is counted. One that runs out of steps may have up to 50 meV left. The size correction (after Kumagai and Oba) uses a static permittivity of 7.8 to 8.3 by axis.", "Where Co has a partly filled d or f shell, its levels are less sure, since its structures and spins are r²SCAN's, and a hybrid too can misplace such a shell.", "Only the nearest neighbours are listed, so longer bonds may be left out.", "The remaining notes are on the crystal's structure and ground state.", "r²SCAN puts Cu's and Ag's filled d levels too high, so such a compound's gap is typically 0.6 to 1.1 eV too narrow, and can close."], "caution": "Some of these results are doubtful; see the notes after them.", "structure": {"cell": {"a": 7.543, "b": 6.406, "c": 6.17}, "sites": [["Cu", "4b", 0.2479, 0.1766, 0], ["Mg", "2a", 0, 0.3439, 0.4897], ["Si", "2a", 0, 0.678, 0.9919], ["S", "2a", 0, 0.3587, 0.889], ["S", "2a", 0, 0.6953, 0.3389], ["S", "4b", 0.2284, 0.8379, 0.8691]], "relaxed_in": "r²SCAN", "starting_structure": "a measured one from the Crystallography Open Database"}, "values": {"host_band_gap_eV": 3.83, "stable_charges": [1, 0, -1], "transition_levels": [{"charges": "+1/0", "above_valence_band_eV": 0.5, "below_conduction_band_eV": 3.33}, {"charges": "0/-1", "above_valence_band_eV": 3.66, "below_conduction_band_eV": 0.17}]}, "ground_state": {"method": "r²SCAN", "program": "our DFT code", "energy_above_hull_meV_per_atom": 2, "magnetic_order": "none"}, "notes_on_the_results": {"notes": ["VASP then ran DD-RSH-CAM on five of the defect's structures and on the perfect cell, with the atoms held. Those are the states that were stable in r²SCAN or might become so, and the hybrid hasn't tested any other charge. The valence-band top is the perfect cell's highest level, moved by r²SCAN's step from its k-point to the true top, and the gap of 3.8 eV is DD-RSH-CAM's by our DFT code. DD-RSH-CAM's share of exact exchange falls from 100% at short range to 17% at long range, which is the inverse of the crystal's electronic permittivity, and is half way between at 0.4 Å. In our tests DD-RSH-CAM gives Cu₂O its measured gap, but makes those of CuCl, CuBr and CuI 0.5 to 0.8 eV too wide.", "As the Fermi level rises through the gap, the defect's charge goes from +1 to 0, then −1. (+1/0) lies 0.50 eV above the valence-band top and 3.33 eV below the conduction-band bottom. (0/−1) lies 3.66 eV above the valence-band top and 0.17 eV below the conduction-band bottom.", "Counting from the valence-band top, the study from r²SCAN's energies, in HSE06's gap of 3.1 eV, has (0/−1) at 1.91 eV. That puts (0/−1) 1.15 eV below HSE06's conduction-band bottom.", "At a charge of +1, with four unpaired electrons and 72% of the atoms' spin on one Co, it has 4 S at 2.28 to 2.34 Å, where Mg had 4 S at 2.44 to 2.47 Å. At a charge of 0, with three unpaired electrons and 97% of the atoms' spin on one Co, it has 4 S at 2.29 to 2.36 Å, where Mg had 4 S at 2.44 to 2.47 Å. At a charge of −1, with two unpaired electrons and 98% of the atoms' spin on one Co, it has 4 S at 2.29 to 2.36 Å, where Mg had 4 S at 2.44 to 2.47 Å.", "At a charge of +1, DD-RSH-CAM leaves a force of 0.9 eV/Å, net of any in the perfect cell, on an atom, so that state might gain up to some tenths of an eV by relaxing."]}, "run_times": {"this_property": ["Our DFT code, r²SCAN DFPT permittivity and Born charges with their ground state (16 atoms, 54 k-points, further k-points of its own for the field's response): 2.8 min on 4 vCPUs (Intel Xeon 6975P-C).", "Our DFT code, RPA@r²SCAN dielectric matrix at one q-point with its ground state (16 atoms, 2 k-points, 1,244 empty bands, 150 eV screening cutoff): 35 s on 16 vCPUs (AMD EPYC).", "Our DFT code, DD-RSH-CAM single point (16 atoms, 36 k-points): 1.8 min on 16 vCPUs (AMD EPYC).", "Our DFT code, DD-RSH-CAM's screened stand-in single point with band energies (16 atoms, 36 k-points, bands at 3 k-points): 2.3 min on 16 vCPUs (AMD EPYC).", "Our DFT code, r²SCAN single point (16 atoms, 36 k-points): 9 s on 4 vCPUs (AMD EPYC).", "Our DFT code, HSE06 single point with band energies (16 atoms, 36 k-points, bands at 3 k-points): 84 s on 16 vCPUs (AMD EPYC).", "Our DFT code, r²SCAN single point with band energies (16 atoms, 64 k-points, bands at 4 k-points): 11 s on 4 vCPUs (AMD EPYC).", "Our DFT code, r²SCAN DFPT Γ-point phonons, permittivity and Born charges with their ground state (16 atoms, 54 k-points, further k-points of its own for the field's response): 63 s on 16 vCPUs (AMD EPYC).", "pydefect, finite-size charge corrections, 41 runs: 2 to 4 s each on 4 vCPUs, summing to 1.8 min.", "Its runs, timed or not, include those on the perfect crystal, and the semilocal search for the defect's structures."]}}